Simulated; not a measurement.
{"formula": "RbK2NpBr6", "space_group": "P2_1/c", "property": "orbital make-up of the electronic states", "method": {"name": "r²SCAN+U (U = 1 eV on Np), with Löwdin's projections of the states", "program": "dft", "known_error": "We haven't tested it with a U on an f shell, and without a U another choice of orbitals often changes a share by 10 to 60% of itself, and typically moves a centre by 0.1 eV, or by 0.3 for an early metal's d and 0.7 for a metal's p."}, "notes": ["The DFT code projects the states on free atoms' orbitals, made orthogonal by Löwdin's method, and our own script averages over energy, so counts and shares are approximate.", "A shell's centre is the mean energy of the middle 80% of its filled states, over all its element's atoms, and its marks are the means around their 10% and 90% points. Its count includes its share of the bonds, so a formally empty shell has one too.", "Energies are from the valence-band top, and states are counted down to −12 eV, or −17 for Rb 4p, K 3p, Np 6d and Br 4p. A shell may have gaps between its marks, so its centre is a mean and needn't be a level. Weight in a distant band can pull a mark far out, and the centre too.", "The U lowers the filled states of the shell that it acts on and raises the empty ones, so these figures depend on its size.", "In reality the 5f states of Np are much changed by spin–orbit coupling and by correlation, which are left out, so their figures are only a rough guide.", "The shares of the highest filled and the lowest empty state are means over any states that are degenerate with them. Those within 0.3 eV can differ, since a flatter band nearby can outweigh that state.", "The rest of the states lies in shells that aren't named, such as most elements' outer s, or in no orbital, as between the atoms. Most metals' empty p shells aren't projected on, so their neighbours' counts and shares take in part of that weight.", "The d shell of Np is wide enough to take in part of the neighbours' states, so its weight in the filled states can be too high.", "These states are calculated without spin–orbit coupling, which would split Br 4p and Rb 4p.", "The remaining notes are on the crystal's structure and ground state.", "The ground state's moments on neptunium are the spins alone, without the orbital moments that spin–orbit coupling brings. The real moments on neptunium, and their order, may be quite different, or they may vanish.", "r²SCAN+U can choose the wrong magnetic order, or give one to a crystal that really has none."], "caution": "The crystal's structure or ground state is in some doubt; see the notes after the results.", "values": {"filled_shells": {"Rb 4p": {"electrons_per_atom": 6.0, "centre_eV": -10.42, "lower_mark_eV": -10.4, "upper_mark_eV": -10.4}, "K 3p": {"electrons_per_atom": 6.0, "centre_eV": -13.38, "lower_mark_eV": -13.5, "upper_mark_eV": -13.3}, "Np 6d": {"electrons_per_atom": 1.7, "centre_eV": null, "lower_mark_eV": null, "upper_mark_eV": -2.5}, "Np 5f": {"electrons_per_atom": 4.2, "centre_eV": -0.31, "lower_mark_eV": -1.9, "upper_mark_eV": 0.0}, "Br 4p": {"electrons_per_atom": 5.6, "centre_eV": -2.34, "lower_mark_eV": -3.1, "upper_mark_eV": -1.7}}, "shares_within_0.3_eV_of_the_valence_band_top_percent": {"Np 5f": 88, "Br 4p": 11, "the rest": 1}, "shares_within_0.3_eV_of_the_conduction_band_bottom_percent": {"Np 5f": 96, "Br 4p": 3, "the rest": 2}, "shares_of_the_highest_filled_state_percent": {"Np 5f": 83, "Br 4p": 16, "the rest": 1}, "shares_of_the_lowest_empty_state_percent": {"Np 5f": 97, "Br 4p": 1, "the rest": 1}, "other_spins_edge_below_the_valence_band_top_eV": 1.58, "other_spins_edge_above_the_conduction_band_bottom_eV": 0.76, "top_and_bottom_have_opposite_spins": false}, "structure": {"cell": {"a": 7.849, "b": 8.646, "c": 14.12, "beta": 125.98}, "sites": [["Rb", "2a", 0, 0, 0], ["K", "4e", 0.2761, 0.0855, 0.7411], ["Np", "2d", 0.5, 0, 0.5], ["Br", "4e", 0.119, 0.0752, 0.2701], ["Br", "4e", 0.2644, 0.6718, 0.0635], ["Br", "4e", 0.4317, 0.217, 0.0867]], "relaxed_in": "r²SCAN+U (U = 1 eV on Np)", "starting_structure": "a calculated one from the Alexandria database"}, "ground_state": {"method": "r²SCAN+U", "program": "dft", "energy_above_hull_meV_per_atom": 31, "magnetic_order": "ferromagnetic", "kind_of_order_is_decided_in_this_method": false}, "notes_on_the_results": {"notes": ["Part of Np 6d lies far down, among the s bands, which pull its lower mark down to −14.6 eV, and can pull its centre too, which comes out at −4.41 eV, so neither is given as a value.", "The highest energy at which Rb 4p holds most of the states is −10.40 eV, and the next band begins 6.80 eV above that. The highest energy at which K 3p holds most of the states is −13.25 eV, and the next band begins 2.80 eV above that.", "The remaining notes are on the crystal's structure and ground state.", "The magnetic order is undecided, since the lowest states are too close to rank with confidence. The spins lie 7.8 Å or more apart and hardly couple, so they would be paramagnetic at all but the lowest temperatures.", "The electrons with a U may settle in several states, and this is the lowest that a search found in this cell."]}, "run_times": {"this_property": ["r²SCAN+U single point with density of states (20 atoms, 36 k-points, 245-point k-mesh for the density of states, spin-polarised): 2.1 min on 16 vCPUs (Intel Xeon)."]}}